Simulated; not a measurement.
{"formula": "ZrNBr", "space_group": "R-3m", "property": "doping limits", "method": {"name": "r²SCAN+rVV10 supercells of the charged native defects, at one k-point, corrected for their size, and set against HSE06's band edges", "program": "VASP 6.6.1, with our DFT code for the band edges and the permittivity, and pydefect 0.10.1 for the correction", "known_error": "Where two crystals' limits differed by 0.75 eV or more, the one with the lower value had reached the higher measured carrier density in 26 of 26 p-type pairs, mostly against three oxides, and 36 of 47 n-type ones, and in wide gaps the limits can be too hopeful by 0.7 eV or more."}, "notes": ["The limits are from vacancies of Zr, N and Br; interstitial Zr, N and Br; the antisites N on Zr, Br on N, Br on Zr, Zr on N, Zr on Br and N on Br. Net charges are in brackets, with any spin. With its electrons paired, each is taken at its usual charges, or, if it has none, at growing charges of both signs, up to one that is too great for it, and beyond 4 only as far as its ions' full charges lead. Unpaired electrons are tried where one of those states has a level for them. A listed state needn't be the defect's stable one anywhere in the gap, and at a high charge may include carriers that the host traps beside it. The supercell has 48 atoms, and its images lie 9.6 Å apart. There, at one mean-value k-point, away from Γ, VASP relaxed 99 defect structures with PBEsol, and then, with r²SCAN+rVV10, each defect's best at each charge that it held. A relaxation stops, often at its first step in the second functional, once it is predicted to gain under 4 meV more in the first or 8 meV in the second, and that gain is counted. One that runs out of steps may have up to 50 meV left. The size correction (after Kumagai and Oba) uses a static permittivity of 5.9 to 14.4 by axis.", "A limit is the Fermi level at which the first of these native defects costs nothing, and says nothing of whether a dopant dissolves or is shallow. The growth may be as rich in Br as the element is at 0 K, and isn't limited by the hot gas.", "The remaining notes are on the crystal's structure and ground state.", "The gap in r²SCAN+rVV10 is typically 20 to 30% too narrow, by our tests."], "structure": {"cell": {"a": 3.641, "c": 29.342}, "sites": [["Zr", "6c", 0, 0, 0.1224], ["N", "6c", 0, 0, 0.1961], ["Br", "6c", 0, 0, 0.3884]], "relaxed_in": "r²SCAN+rVV10", "starting_structure": "a calculated one from the Materials Project"}, "values": {"host_band_gap_eV": 2.37, "p_type_limit_above_valence_band_eV": 0.32, "n_type_limit_below_conduction_band_eV": -1.3, "growth_for_these_limits": "the best for each doping"}, "ground_state": {"method": "r²SCAN+rVV10", "program": "our DFT code", "energy_above_hull_meV_per_atom": 0, "magnetic_order": "none"}, "notes_on_the_results": {"notes": ["Aligned by the mean electrostatic potential, HSE06's valence-band top lies 0.40 eV below r²SCAN+rVV10's, and its conduction-band bottom 0.24 eV above r²SCAN+rVV10's, whose gap is 1.73 eV with the supercell's settings. The chemical potentials are bounded by the crystal's competing phases, calculated in our DFT code with r²SCAN+rVV10 at 0 K, and by N₂ at 1000 K and 1 bar, with free energies from CODATA and the NIST-JANAF tables. Any lower form of its own formula is ignored.", "p-type limit: 0.32 eV, counted from the valence-band top into the gap. With the Fermi level there, interstitial Zr (4+) costs nothing. This is in the growth that favours p-type doping most, with chemical potentials, counted from the elements at 0 K, of −3.76 eV for Zr, −1.03 eV for N and −1.04 eV for Br, in equilibrium with N₂ gas at 1000 K and 1 bar and solid ZrBr₄ (structure by analogy). The limit depends on how stable solid ZrBr₄ really is, for which only a predicted structure was used.", "In that growth, with the Fermi level at the valence-band top, the formation energies, in the order in which the donors would pin it, are −1.28 eV for interstitial Zr (4+), −0.81 eV for the N vacancy (3+), −0.47 eV for the N vacancy (2+, spin 1/2), −0.94 eV for Zr on Br (5+), −0.42 eV for interstitial Zr (3+, spin 1/2), −0.18 eV for Zr on Br (4+, spin 1/2), −0.02 eV for the Br vacancy (+), 0.38 eV for the N vacancy (+), 2.98 eV for Zr on N (5+), 3.80 eV for Zr on N (6+, spin 1/2), 5.22 eV for Zr on N (7+), 1.71 eV for Br on N (2+), 3.42 eV for Zr on N (4+, spin 1/2), 3.21 eV for interstitial N (3+), 4.19 eV for Zr on N (3+, spin 1), 3.31 eV for interstitial N (2+, spin 1/2), 5.79 eV for Zr on N (2+, spin 1/2), 3.10 eV for interstitial Br (+), 3.32 eV for interstitial N (+), 7.20 eV for N on Zr (+), 7.51 eV for Zr on N (+) and 7.95 eV for Br on Zr (+). Where a defect costs more at a greater charge, by these energies it never takes that charge with the Fermi level in the gap. Interstitial Zr (4+) has 6 Br at 2.60 Å.", "n-type limit: −1.30 eV, counted from the conduction-band bottom into the gap, and so inside the band. Only with the Fermi level there would the Zr vacancy (4−) cost nothing. This is in the growth that favours n-type doping most, with chemical potentials, counted from the elements at 0 K, of −1.07 eV for Zr, −3.01 eV for N and −1.76 eV for Br, in equilibrium with solid ZrBr₃ and solid ZrN from our own calculations. The limit depends on how stable solid ZrN really is, for which only a predicted structure was used.", "In that growth, with the Fermi level at the conduction-band bottom, the formation energies, in the order in which the acceptors would pin it, are 5.22 eV for the Zr vacancy (4−), 2.64 eV for N on Br (2−), 4.39 eV for interstitial N (3−), 10.04 eV for Br on Zr (5−), 6.06 eV for the Zr vacancy (3−, spin 1/2), 10.69 eV for N on Zr (5−), 9.82 eV for Br on Zr (4−, spin 1/2), 10.18 eV for N on Zr (4−, spin 1/2), 5.22 eV for interstitial N (2−, spin 1/2), 9.61 eV for Br on Zr (3−), 10.46 eV for N on Zr (3−), 4.96 eV for interstitial N (−), 5.01 eV for interstitial Br (−), 10.25 eV for Br on Zr (2−, spin 1/2), 10.69 eV for N on Zr (2−, spin 1/2), 10.62 eV for Br on Zr (−) and 11.28 eV for N on Zr (−). Where a defect costs more at a greater charge, by these energies it never takes that charge with the Fermi level in the gap. Around the Zr vacancy (4−), its 4 nearest N (at first 2.15 Å away) move about 0.2 Å outwards.", "N on Zr (3+), N on Zr (2+), Br on Zr (3+) and Br on Zr (2+) are left out, since each doesn't hold that charge here, and takes electrons from the valence band or from distant atoms. Zr on Br (+), Zr on Br (3+), Zr on Br (2+), the N vacancy (3−), the N vacancy (−), the N vacancy (2−), the Br vacancy (−), N on Zr (7−), N on Zr (6−), Zr on N (−) and Zr on Br (−) are left out, since each doesn't hold that charge here, and gives electrons to the conduction band or to distant atoms. Whether a defect holds a charge was tested only in PBEsol or r²SCAN, so a state that is left out might be held with the Fermi level between r²SCAN's band edge and HSE06's. Both limits lie beyond r²SCAN's own band edges, so such a state could pin the Fermi level sooner. A hole or an electron in a wide orbital that is made of a band's own states is taken to move with that band's edge from r²SCAN to HSE06. The formation energies above include that change, which is 0.24 eV for Zr on N (2+, spin 1/2). Far inside a band, a charge state that wasn't calculated can form first. So may one that the defect doesn't hold at the band's edge. Such a limit can therefore be too hopeful, by up to about 1 eV."]}, "run_times": {"this_property": ["Our DFT code, r²SCAN single point, 2 runs (6 atoms): 6 s (100 k-points) and 9 s (432 k-points) on 4 vCPUs (AMD EPYC).", "Our DFT code, r²SCAN single point with band energies, 2 runs (6 atoms, 100 k-points): 7 s (bands at 33 k-points) and 8 s (bands at 81 k-points) on 4 vCPUs (AMD EPYC).", "Our DFT code, HSE06 single point with band energies (6 atoms, 100 k-points, bands at 1 k-point): 21 s on 16 vCPUs (AMD EPYC).", "Our DFT code, r²SCAN single point with band energies (6 atoms, 169 k-points, bands at 4 k-points): 6 s on 4 vCPUs (AMD EPYC).", "Our DFT code, r²SCAN DFPT Γ-point phonons, permittivity and Born charges with their ground state (6 atoms, 169 k-points, further k-points of its own for the field's response): 14 s on 16 vCPUs (AMD EPYC).", "pydefect, finite-size charge corrections, 140 runs: 2 to 4 s each on 4 vCPUs, summing to 5.1 min.", "Its runs, timed or not, include those on the perfect crystal, and any on an element, but not those behind its hull of competing phases."]}}